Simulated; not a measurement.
{"material": "amorphous As₁₁Se₄₈Te₃₀S₁₁", "family": "infrared chalcogenide glasses", "design": {"base": "Se", "second": "Te", "second_percent": 30, "third": "S", "third_percent": 11, "fourth": "As", "fourth_percent": 11}, "nominal_atomic_percent": {"As": 11.0, "S": 11.0, "Se": 48.0, "Te": 30.0}, "method": "A learned potential (a NEP) made 4 melts of about 100 atoms at 1400 K. The DFT code then cooled them on r²SCAN+rVV10's own forces, from 1200 to 300 K at 14 K/ps under 0.3 GPa, at Γ, with large-core PAW datasets, a cutoff of 300 eV, a smearing of 0.15 eV, steps of 7 fs and a loose convergence of the electrons. It then relaxed the atoms and the volume at 0 K, with its usual datasets. The load was chosen to bring six trial glasses near their measured densities when a learned potential cooled them. So fast a quench leaves more disorder than a real glass has, and the composition may really crystallise or unmix. The DFT code calculated the cells in r²SCAN+rVV10 at Γ, without spin. A cell counts as relaxed if no force is over 0.15 eV/Å. A learned potential proposes how the ions follow a strain or a field, and directions in which it slides are pinned. That can leave one cell's modulus a fifth too high. The moduli are Voigt's averages, an upper bound. Neighbours are counted within 0.4 Å of the sum of their covalent radii but not across four-membered rings, and their means are over the atoms. The mean bond length averages each kind of bond's median. The formation energy is from the elements' crystals, in the same build and at the same cutoff but on their own k-meshes, with no correction. The electrons' responses are plain r²SCAN's. ε∞ and the Born charges are by perturbation theory, on a shifted 2×2×2 mesh. The spectrum is the DFT code's, of independent electrons on a 2×2×2 mesh, with the empty bands raised by HSE06's shift. Tauc's line is fitted where α is 100,000 to 400,000 per cm. The index is at 1550 nm, from that spectrum alone. The index leaves out the defects' absorption, below the Tauc gap or under 0.25 eV in r²SCAN. From that cut up to the foot of the range of Tauc's fit, or to 0.2 eV above the cut if that is higher, ε₂ is capped by a curve of Tauc's form, (1 − cut/E)², which is scaled to meet the spectrum there, so that ε₂ falls to zero with no step. That shape is a choice. The index's standard error holds the cut and the cap still. A nearly gapless cell's index can be a fifth from the others'. In plain r²SCAN the mean gap of the cells is 1.08 eV at Γ, but 0.95 eV on the spectrum's mesh, so a gap at Γ can overstate a cell's band gap.", "check_against_measurements": "None of these values has been checked against measurements.", "density_g_per_cm3": {"mean": 4.495, "standard_error": 0.047, "cells": 4}, "youngs_modulus_gpa": null, "refractive_index": {"mean": 2.964, "standard_error": 0.039, "cells": 4}, "static_dielectric_constant": {"mean": 11.591, "standard_error": 0.622, "cells": 3}, "tauc_gap_ev": {"mean": 1.252, "standard_error": 0.036, "cells": 4}, "mean_coordination": {"mean": 2.145, "standard_error": 0.015, "cells": 4}, "mean_bond_length_angstrom": {"mean": 2.473, "standard_error": 0.004, "cells": 4}, "formation_energy_ev_per_atom": {"mean": 0.062, "standard_error": 0.004, "cells": 4}, "reuss_lower_bound_on_youngs_modulus_gpa": null, "neighbours": {"As": {"S": {"number": 0.409, "median_distance_angstrom": 2.292}, "Se": {"number": 2.318, "median_distance_angstrom": 2.421}, "Te": {"number": 0.273, "median_distance_angstrom": 2.657}}, "S": {"As": {"number": 0.409, "median_distance_angstrom": 2.292}, "S": {"number": 0.136, "median_distance_angstrom": 2.038}, "Se": {"number": 0.773, "median_distance_angstrom": 2.211}, "Te": {"number": 0.659, "median_distance_angstrom": 2.427}}, "Se": {"As": {"number": 0.531, "median_distance_angstrom": 2.421}, "S": {"number": 0.177, "median_distance_angstrom": 2.211}, "Se": {"number": 0.635, "median_distance_angstrom": 2.361}, "Te": {"number": 0.651, "median_distance_angstrom": 2.566}}, "Te": {"As": {"number": 0.1, "median_distance_angstrom": 2.657}, "S": {"number": 0.242, "median_distance_angstrom": 2.427}, "Se": {"number": 1.042, "median_distance_angstrom": 2.566}, "Te": {"number": 0.75, "median_distance_angstrom": 2.767}}}, "spectrum": {"note": "Near and below the gap it includes the defect states that so fast a quench leaves. There one cell's transition can dominate, and so coarse a mesh can exaggerate it.", "photon_energy_ev": [0.3, 0.8, 1.3, 1.8, 2.3, 2.8, 3.3, 3.8, 4.3], "epsilon_2": [0.0, 0.0, 0.043, 2.654, 6.74, 9.228, 10.077, 9.761, 8.58]}, "each_cells_hse06_gap_between_levels_at_gamma_ev": [1.473, 1.36, 1.65, 1.638], "hse06_shift_of_the_spectrum_ev": 0.475, "each_cells_refractive_index": [2.955, 3.068, 2.881, 2.95], "notes_on_the_results": {"why_null": "Values of youngs_modulus_gpa and reuss_lower_bound_on_youngs_modulus_gpa that aren't known to be sound are left out.", "remarks": ["Cell 2 gave no ions' response. The learned potential, which proposes the ions' moves, kept sliding into other minima.", "HSE06's highest filled and lowest empty levels at Γ may be a defect's.", "HSE06's shift is how much further apart it puts the six levels on each side of the gap, on average, than r²SCAN does.", "Tauc's line is fitted to the cells' mean r²SCAN spectrum of independent electrons, raised by HSE06's shift, where α is 100,000 to 400,000 cm⁻¹.", "The cells that have a spectrum have a mean density of 4.495 g/cm³.", "The index depends on the place and the shape of its cut. With a linear ramp from 0.2 eV below the cut to 0.2 eV above it, in place of the cap, it would be 2.964."]}, "run_times": ["melt and quench on a learned NEP in LAMMPS, and an anneal on PET-MAD-S 1.6, of which only 4 hot melts are used here, 6 runs (97 to 103 atoms): 821 to 1,301 s each on 4 vCPUs (AMD EPYC).", "r²SCAN+rVV10 dynamics in the DFT code, for one of a quench's four stages, 16 runs (97 to 103 atoms): 273 to 456 s each on one H100.", "r²SCAN+rVV10 relaxation, 4 runs (97 to 103 atoms): 722 to 1,427 s each on 8 vCPUs (Intel Xeon).", "r²SCAN optical spectrum and HSE06 levels in the DFT code, 4 runs (97 to 103 atoms): 140 to 273 s each on 16 vCPUs (AMD EPYC, Intel Xeon).", "r²SCAN+rVV10 elastic constants in the DFT code, with the ions' moves proposed by the learned potential PET-MAD-S 1.6, 4 runs (97 to 103 atoms): 315 to 564 s each on 16 vCPUs (AMD EPYC, Intel Xeon).", "r²SCAN response to a field in the DFT code, 4 runs (97 to 103 atoms): 21 to 24 s each on one H100.", "r²SCAN+rVV10 force constants in the DFT code, along moves proposed by the learned potential PET-MAD-S 1.6, 3 runs (97 to 103 atoms): 191 to 221 s each on 16 vCPUs (AMD EPYC, Intel Xeon).", "r²SCAN+rVV10 force constants in the DFT code, with no result: 180 s on 16 vCPUs (AMD EPYC)."]}